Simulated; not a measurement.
{"material": "amorphous SiO₂/largely crystalline HfO₂ with an oxide layer of 75% V and 25% Be", "family": "dipole layers between amorphous silica and largely crystalline hafnia", "design": {"dopant": "Be", "codopant": "V", "share": 75}, "added_cations_1e14_per_cm2": {"Be": 1.81, "V": 5.44}, "method": "Learned potentials made this structure. NEP89 quenched the two films, and PET-MAD relaxed them, and then, with every mass set to 25 u, melted the middle of the stack at 5000 K, held it at 3200 K for 4.5 ps, cooled it to 1400 K in 9 ps and then to 100 K, and relaxed it. r²SCAN at 500 eV (PAW, Γ point, dipole correction) then relaxed it for up to 12 steps, towards 0.12 eV/Å. Atoms tagged 0 stayed where the potentials put them, and those tagged 2 moved as one body. The undoped stacks' and crystalline oxides' values were calculated beforehand in the DFT code, with the same PAW files. A threshold shift is the vacuum step of a blank, which is the same stack with a layer of HfO₂, less this stack's.", "check_against_measurements": "This method missed its check: for six elements, differences between mean shifts were 0.32 V off, where 0.25 was allowed and predicting no change gives 0.44. That supports a large change's direction, and not its size. The other quantities are unchecked. No measured shift was compared for Be. No measured shift was compared for V.", "limits": "There is no silicon channel, gate metal or fixed charge, and the layer was put at the interface by hand. The potentials have no explicit long-range electrostatics. PET-MAD's energies favour large dipoles more than r²SCAN's do, so it probably exaggerates differences between layers. The slab's free faces can set its gap. The melt's height is fixed by an assumed volume for each oxide, which the added thickness mostly repeats.", "note": "This is one small glass. Its step scatters from glass to glass by 0.6 to 1.2 V, depending on the layer, so only the mean of many is a prediction. A state's shares are as the DFT code divides it among the atoms, and another division would give other shares.", "zero_of_the_shifts": "The blank only adds HfO₂ to HfO₂, which should shift nothing, yet its vacuum step lies 0.26 ± 0.05 V from that of the stack with no layer, for an unknown cause. So the zero of these shifts is unsure by about that much, and those from the blank were mostly more negative than the measured ones.", "threshold_shift_of_all_cells_V": {"mean": 0.0, "standard_error": 0.072, "cells": 127, "mean_from_the_stack_with_no_layer": 0.265}, "r2SCAN": {"vacuum_step_hafnia_less_silica_eV": -2.059, "slab_gap_eV": 2.318, "highest_filled_state_shares": {"Si": 0.05, "O": 0.94, "Hf": 0.0, "V": 0.0, "Be": 0.01}, "lowest_empty_state_shares": {"Si": 0.0, "O": 0.26, "Hf": 0.05, "V": 0.69, "Be": 0.0}, "threshold_shift_V": 0.586, "largest_force_left_eV_per_angstrom": 0.115, "dopants": {"Be": {"effective_coordination_number": 2.91, "oxygen_bond_angstrom": 1.52, "share_of_its_oxygens_on_Si": 0.67, "share_of_its_oxygens_on_Hf": 0.17}, "V": {"effective_coordination_number": 3.73, "oxygen_bond_angstrom": 1.715, "share_of_its_oxygens_on_Si": 0.29, "share_of_its_oxygens_on_Hf": 0.54}}, "Si_O_Si_bridges": 41, "oxygens_on_one_Si": 14, "O_O_bonds": 0}, "structure_from_the_learned_potentials": {"cell_angstrom": [10.5, 10.5, 29.0], "elements": "Si Si O O O O O Si O O Si O O O Si O O O Si O O Si Si O O O O Si O O O O Si O Si O Si O Si O O O O O Si O Si Si Si O O Si Si O O O O O O Si O O O O O Si O Si Si O Si O O O O Hf O Hf Hf Hf O O O O O O Hf Hf Hf O O O Hf Hf Hf O O O O O Hf O O O O Hf Hf O O Hf O Hf O O O Hf Hf O O O Hf Hf O O Hf O Hf Hf O Hf O Hf O O O O O O O O O O O O O V O O O O V O O V Be V V O O O Be V O O O O O O O", "tags": "0001110101000000110010010001101100011110110111111000000001011011000101102221221221121121121221121121222211112222121212121211112221221111111122221111111111111111111111111", "positions_angstrom": [[7.484, 8.54, 6.035], [7.099, 0.85, 6.023], [1.597, 6.34, 5.692], [5.382, 0.509, 15.26], [4.278, 2.812, 16.096], [8.732, 0.041, 11.442], [4.735, 9.194, 8.701], [2.346, 0.001, 10.795], [6.748, 2.186, 5.157], [10.15, 3.091, 11.3], [2.865, 2.581, 6.16], [6.34, 3.605, 7.267], [8.898, 7.745, 6.081], [1.711, 3.65, 5.723], [1.023, 4.974, 6.334], [5.766, 0.5, 6.923], [3.425, 5.424, 16.792], [0.304, 4.131, 14.17], [5.43, 6.338, 5.798], [4.28, 2.982, 5.52], [7.826, 2.621, 9.932], [6.027, 9.98, 8.173], [9.657, 0.68, 7.853], [9.649, 4.586, 9.341], [5.428, 6.012, 7.413], [2.886, 7.628, 7.649], [1.308, 4.886, 7.936], [4.306, 1.839, 11.971], [1.17, 6.17, 10.206], [9.919, 5.189, 6.142], [6.795, 0.19, 9.411], [7.212, 8.217, 15.687], [6.574, 5.019, 8.05], [10.076, 2.051, 8.648], [5.82, 3.424, 5.726], [2.559, 1.115, 9.667], [6.502, 1.657, 10.032], [4.278, 2.282, 13.527], [0.615, 7.033, 11.468], [6.456, 7.503, 5.368], [5.218, 2.078, 9.095], [4.286, 5.416, 11.828], [7.07, 8.876, 7.583], [10.168, 5.914, 12.244], [5.661, 5.857, 10.933], [6.14, 4.998, 9.616], [8.213, 7.893, 14.421], [4.197, 1.548, 14.982], [9.911, 9.836, 10.658], [3.097, 2.569, 7.759], [2.08, 8.963, 5.563], [1.762, 10.338, 6.393], [2.645, 7.499, 6.044], [8.332, 1.097, 7.043], [2.472, 10.2, 7.837], [7.482, 9.965, 5.223], [10.321, 6.966, 8.093], [2.641, 9.002, 10.126], [4.007, 6.961, 5.355], [0.339, 5.648, 8.956], [3.44, 0.423, 11.929], [2.395, 1.121, 5.639], [9.685, 10.047, 9.036], [3.684, 2.898, 10.858], [0.201, 0.15, 6.723], [9.241, 6.435, 6.972], [7.943, 5.784, 7.663], [9.418, 3.024, 9.802], [3.154, 8.936, 8.571], [0.806, 0.016, 11.206], [3.617, 2.26, 9.288], [5.884, 4.93, 5.07], [5.517, 4.166, 21.913], [5.52, 7.667, 21.906], [8.045, 0.673, 22.107], [10.474, 0.674, 19.868], [8.042, 7.671, 22.104], [4.261, 0.667, 23.49], [2.797, 9.532, 18.366], [9.511, 4.169, 23.502], [2.791, 7.664, 22.097], [7.848, 0.764, 13.917], [1.18, 0.549, 18.175], [0.27, 0.68, 21.909], [1.33, 5.876, 20.323], [0.875, 6.139, 16.244], [4.262, 4.165, 23.496], [5.481, 4.332, 19.788], [0.199, 7.904, 19.784], [5.551, 2.419, 23.87], [8.009, 8.733, 13.136], [0.266, 4.167, 21.919], [9.511, 7.67, 23.491], [5.857, 9.558, 16.51], [10.374, 4.225, 16.206], [3.111, 2.413, 23.925], [6.7, 9.407, 20.337], [9.492, 9.505, 19.824], [0.302, 9.422, 23.853], [6.344, 7.482, 17.881], [1.679, 9.418, 22.386], [0.269, 7.666, 21.909], [2.795, 0.67, 22.1], [3.112, 9.415, 23.911], [9.847, 7.725, 17.866], [5.516, 0.497, 19.692], [2.568, 5.753, 18.688], [1.544, 2.298, 20.24], [8.361, 5.925, 23.924], [9.514, 0.671, 23.494], [5.522, 0.677, 21.911], [1.675, 2.417, 22.399], [6.396, 0.167, 17.983], [5.55, 9.418, 23.858], [1.467, 9.497, 20.241], [6.927, 5.919, 22.396], [2.306, 2.421, 18.416], [8.042, 4.17, 22.116], [1.947, 7.374, 12.304], [3.112, 5.92, 23.922], [7.15, 6.179, 16.536], [6.93, 9.422, 22.394], [4.228, 6.182, 19.662], [1.326, 9.108, 16.42], [5.708, 7.688, 19.76], [6.202, 2.447, 20.105], [4.26, 7.664, 23.486], [1.674, 5.914, 22.398], [8.364, 9.42, 23.922], [0.958, 0.625, 15.967], [0.301, 5.922, 23.87], [6.927, 2.421, 22.401], [6.69, 5.883, 20.294], [1.884, 7.651, 18.532], [4.267, 9.172, 19.678], [3.646, 3.829, 18.936], [9.589, 2.652, 19.759], [8.374, 4.089, 13.073], [3.71, 0.978, 18.695], [8.828, 5.317, 16.914], [8.363, 2.42, 23.93], [5.55, 5.918, 23.862], [0.303, 2.417, 23.873], [2.791, 4.166, 22.113], [9.361, 0.389, 16.352], [4.757, 4.448, 16.502], [6.879, 5.88, 11.928], [8.848, 2.986, 15.666], [2.785, 0.848, 15.285], [1.135, 2.593, 16.656], [0.252, 7.719, 16.438], [10.163, 8.236, 10.983], [0.017, 1.272, 14.299], [8.961, 1.38, 15.014], [8.114, 10.204, 12.766], [10.411, 4.188, 19.967], [3.748, 7.112, 11.97], [4.425, 7.717, 13.259], [0.938, 4.294, 18.405], [5.662, 5.226, 15.344], [7.548, 5.455, 13.152], [9.96, 4.232, 12.685], [4.054, 9.045, 16.956], [6.005, 4.67, 17.753], [9.371, 5.392, 19.822], [9.734, 8.019, 15.066], [7.903, 6.286, 14.415], [5.876, 1.599, 11.54], [4.975, 7.333, 10.62]]}, "structure_after_r2SCAN": {"cell_angstrom": [10.5, 10.5, 29.0], "elements": "Si Si O O O O O Si O O Si O O O Si O O O Si O O Si Si O O O O Si O O O O Si O Si O Si O Si O O O O O Si O Si Si Si O O Si Si O O O O O O Si O O O O O Si O Si Si O Si O O O O Hf O Hf Hf Hf O O O O O O Hf Hf Hf O O O Hf Hf Hf O O O O O Hf O O O O Hf Hf O O Hf O Hf O O O Hf Hf O O O Hf Hf O O Hf O Hf Hf O Hf O Hf O O O O O O O O O O O O O V O O O O V O O V Be V V O O O Be V O O O O O O O", "tags": "0001110101000000110010010001101100011110110111111000000001011011000101102221221221121121121221121121222211112222121212121211112221221111111122221111111111111111111111111", "positions_angstrom": [[7.484, 8.54, 6.035], [7.099, 0.85, 6.023], [1.597, 6.34, 5.692], [5.207, 0.336, 15.128], [4.119, 2.623, 16.047], [8.715, -0.026, 11.436], [4.735, 9.194, 8.701], [2.326, -0.001, 10.774], [6.748, 2.186, 5.157], [10.183, 3.051, 11.262], [2.865, 2.581, 6.16], [6.34, 3.605, 7.267], [8.898, 7.745, 6.081], [1.711, 3.65, 5.723], [1.023, 4.974, 6.334], [5.766, 0.5, 6.923], [3.248, 5.251, 16.649], [0.246, 3.995, 14.118], [5.43, 6.338, 5.798], [4.28, 2.982, 5.52], [7.823, 2.624, 9.92], [6.027, 9.98, 8.173], [9.657, 0.68, 7.853], [9.643, 4.59, 9.347], [5.428, 6.012, 7.413], [2.886, 7.628, 7.649], [1.308, 4.886, 7.936], [4.291, 1.83, 11.933], [1.184, 6.153, 10.2], [9.919, 5.189, 6.142], [6.794, 0.191, 9.413], [7.137, 8.116, 15.626], [6.574, 5.019, 8.05], [10.076, 2.051, 8.648], [5.82, 3.424, 5.726], [2.512, 1.131, 9.661], [6.495, 1.662, 10.019], [4.2, 2.247, 13.491], [0.644, 7.0, 11.474], [6.456, 7.503, 5.368], [5.203, 2.062, 9.087], [4.398, 5.368, 11.902], [7.07, 8.876, 7.583], [10.205, 5.881, 12.259], [5.688, 5.853, 10.916], [6.1, 4.973, 9.6], [8.079, 7.803, 14.323], [4.049, 1.411, 14.881], [9.92, 9.813, 10.661], [3.097, 2.569, 7.759], [2.08, 8.963, 5.563], [1.762, 10.338, 6.393], [2.645, 7.499, 6.044], [8.332, 1.097, 7.043], [2.472, 10.2, 7.837], [7.482, 9.965, 5.223], [10.321, 6.966, 8.093], [2.61, 9.006, 10.11], [4.007, 6.961, 5.355], [0.337, 5.647, 8.952], [3.462, 0.394, 11.875], [2.395, 1.121, 5.639], [9.703, 10.046, 9.041], [3.663, 2.9, 10.837], [0.201, 0.15, 6.723], [9.241, 6.435, 6.972], [7.943, 5.784, 7.663], [9.414, 3.023, 9.782], [3.154, 8.936, 8.571], [0.798, 0.011, 11.231], [3.601, 2.25, 9.276], [5.884, 4.93, 5.07], [5.181, 3.987, 21.738], [5.183, 7.488, 21.731], [7.709, 0.494, 21.932], [10.198, 0.49, 19.67], [7.706, 7.492, 21.929], [3.925, 0.487, 23.315], [2.552, 9.362, 18.178], [9.174, 3.99, 23.327], [2.455, 7.484, 21.922], [7.636, 0.658, 13.805], [0.934, 0.381, 17.989], [-0.066, 0.5, 21.733], [1.034, 5.68, 20.136], [0.712, 5.989, 16.151], [3.926, 3.985, 23.32], [5.198, 4.156, 19.614], [-0.093, 7.744, 19.6], [5.214, 2.239, 23.695], [7.819, 8.637, 13.047], [-0.07, 3.988, 21.744], [9.175, 7.491, 23.316], [5.666, 9.379, 16.378], [10.188, 4.082, 16.119], [2.775, 2.233, 23.749], [6.406, 9.225, 20.168], [9.2, 9.331, 19.63], [-0.034, 9.242, 23.678], [6.068, 7.338, 17.701], [1.343, 9.238, 22.21], [-0.068, 7.486, 21.733], [2.459, 0.49, 21.924], [2.776, 9.235, 23.736], [9.614, 7.608, 17.658], [5.242, 0.325, 19.52], [2.288, 5.59, 18.494], [1.249, 2.128, 20.076], [8.025, 5.746, 23.748], [9.178, 0.491, 23.318], [5.185, 0.498, 21.736], [1.339, 2.238, 22.223], [6.158, 0.025, 17.833], [5.214, 9.238, 23.682], [1.159, 9.335, 20.071], [6.591, 5.74, 22.22], [2.057, 2.24, 18.266], [7.706, 3.991, 21.941], [1.991, 7.307, 12.315], [2.776, 5.74, 23.746], [6.969, 6.05, 16.389], [6.593, 9.242, 22.219], [3.939, 6.02, 19.466], [1.175, 8.966, 16.258], [5.417, 7.514, 19.58], [5.93, 2.273, 19.962], [3.923, 7.485, 23.31], [1.338, 5.735, 22.223], [8.027, 9.241, 23.747], [0.779, 0.484, 15.763], [-0.035, 5.742, 23.694], [6.59, 2.241, 22.225], [6.389, 5.714, 20.128], [1.611, 7.491, 18.372], [3.979, 8.995, 19.522], [3.358, 3.666, 18.817], [9.316, 2.468, 19.557], [8.348, 4.044, 12.961], [3.446, 0.809, 18.55], [8.626, 5.18, 16.796], [8.027, 2.24, 23.754], [5.214, 5.739, 23.687], [-0.034, 2.237, 23.697], [2.455, 3.986, 21.938], [9.186, 0.254, 16.177], [4.586, 4.29, 16.331], [6.983, 5.946, 11.8], [8.666, 2.869, 15.541], [2.616, 0.722, 15.108], [0.954, 2.423, 16.486], [0.097, 7.581, 16.285], [10.203, 8.217, 11.006], [-0.175, 1.145, 14.124], [8.777, 1.274, 14.866], [7.975, 10.099, 12.675], [10.124, 4.004, 19.79], [3.788, 7.045, 12.055], [4.453, 7.67, 13.346], [0.657, 4.116, 18.222], [5.512, 5.072, 15.185], [7.548, 5.4, 13.029], [9.954, 4.183, 12.627], [3.846, 8.895, 16.806], [5.789, 4.509, 17.608], [9.068, 5.192, 19.63], [9.642, 7.899, 14.871], [7.762, 6.196, 14.33], [5.87, 1.625, 11.527], [4.926, 7.309, 10.664]]}, "run_times": ["melt and quench of 2 cells with the learned potential PET-MAD, 64 runs (169 atoms): 3,076 to 5,686 s each on 4 vCPUs (AMD EPYC, Intel Xeon).", "r²SCAN relaxation, 127 runs (169 atoms): 107 to 1,197 s each on 16 vCPUs (AMD EPYC, Intel Xeon).", "HSE06 single point, 4 runs (169 atoms): 589 to 665 s each on 16 vCPUs (AMD EPYC)."]}